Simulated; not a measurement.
{"formula": "Cu2InF6", "space_group": "C2/m", "property": "band gap", "method": {"name": "HSE06, without phonons or spin–orbit coupling", "program": "dft", "known_error": "In our tests HSE06 and r²SCAN disagreed on which magnets are half-metals, as on Co₂MnSi and Co₂FeSi, and we have no test of one spin's gap against measurement."}, "notes": ["HSE06 exaggerates a metal's splitting of the spins, and can make a half-metal of one that really has no such gap, or no moments.", "The calculation keeps the crystal's symmetry, so it could miss a gap that needs orbitals or charges to order, or atoms to pair.", "The remaining notes are on the crystal's structure and ground state.", "Without a U, r²SCAN can turn an insulating oxide or halide with moments into a metal.", "r²SCAN can give a metal moments that are too large, or that the real one lacks, and can choose the wrong order."], "caution": "The crystal's structure or ground state is in some doubt; see the notes after the results.", "values": {"band_gap_eV": 0.0, "gap_of_one_spin_eV": 3.4, "sizes_of_the_largest_moments_within_atomic_spheres_μB": {"Cu": 0.44}}, "structure": {"cell": {"a": 10.761, "b": 3.87, "c": 6.838, "beta": 125.99}, "sites": [["Cu", "4i", 0.1863, 0, 0.6415], ["In", "2a", 0, 0, 0], ["F", "4i", -0.0007, 0, 0.3038], ["F", "4i", 0.2519, 0, 0.3249], ["F", "4i", 0.3784, 0, 0.9701]], "relaxed_in": "r²SCAN", "starting_structure": "a calculated one from the Alexandria database"}, "ground_state": {"method": "r²SCAN", "program": "dft", "energy_above_hull_meV_per_atom": 112, "band_gap_eV": 0.0, "magnetic_order": "ferromagnetic", "kind_of_order_is_decided_in_this_method": false}, "notes_on_the_results": {"notes": ["It is a half-metal in HSE06: the majority spin has a gap of 3.40 eV, with the Fermi level about 3.1 eV above the gap's lower edge.", "In r²SCAN it is a half-metal too.", "The remaining notes are on the crystal's structure and ground state.", "The magnetic order is undecided, since the lowest states are too close to rank with confidence."]}, "run_times": {"this_property": ["HSE06 single point with band energies, 2 runs (9 atoms, 135 k-points, bands at 11 k-points, spin-polarised): 40 to 41 s each on 16 vCPUs (AMD EPYC).", "PBEsol+U single point, 2 runs (9 atoms, 30 k-points, spin-polarised): 6 to 7 s each on 4 vCPUs (AMD EPYC).", "PBEsol+U search for the lowest filling of the orbitals (9 atoms, 30 k-points, spin-polarised, light settings): 5 s on 4 vCPUs (AMD EPYC).", "Together these used 23 vCPU-minutes."]}}